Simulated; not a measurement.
{"title": "A matched pair for the selective deposition of Mo: MoOF₄, with no inhibitor, on H-terminated Si and on SiO₂", "precursor": "MoOF₄ [tetrafluorooxomolybdenum]", "co-reactant": "H₂ [hydrogen]", "series": ["Selective deposition: MoOF₄ [tetrafluorooxomolybdenum], with no inhibitor, on two surfaces. The first is each member in turn, and the second is amorphous SiO₂ with 4.1 OH per nm²", "Selective deposition: each precursor, with no inhibitor, on two surfaces. The first is Si(100)-(2×1), with one H on each dimer atom, and the second is amorphous SiO₂ with 4.1 OH per nm²"], "method": "Plane-wave PAW DFT, on periodic slabs. Learned potentials quenched any glass and proposed the poses and paths, and r²SCAN+rVV10 refined the lowest, so it gives the structures, bond lengths and charges. The other functionals' energies are single points on those structures, with hybrids only where the slab has a gap. A lower pose or path may exist, and only a few sorts of first reaction were searched.", "known_errors": "Such calculations failed our test of whether they predict a measured selectivity. A kinetic rule, which we fixed beforehand, turned their energies into a call of growth on one surface, on the other, or with no selectivity. It was right for 22 of 50 published cases (44%), where always saying “no selectivity” is right for 25. Of the 25 selective cases it got 6 and had 3 backwards, and it called 9 of the other 25 selective. Where all the functionals agreed it was right for 19 of 38. On 24 further cases it got 11, as does that same guess. This tests the slabs, the energies and that rule together, and says nothing of any one energy's accuracy. The simpler comparisons of rates that are given here weren't tested themselves, and neither they nor the methods' agreement should be read as a forecast of whether or where a film grows. Each surface is one small, ideal patch, which is taken to stay as it is. A rate is that of the most reactive site that was found, however scarce, so a face with few such sites can seem as reactive as one with many. Steps, grain boundaries, dirt, later reactions, the precursor's decomposition in the gas and the growth of nuclei are left out, so a ratio of first steps' rates isn't a film's selectivity. This method's transition states missed our check against measurements: r²SCAN+rVV10 put 18 of 19, mostly of small molecules on silicon and metals, lower against the gas than experiments do, and was off by 0.38 eV on average (76% of their mean size, or 3.7 decades in a rate at 250 °C), and rev-vdW-DF2 by 0.30 eV (59%). A second check judged r²SCAN+rVV10's mean errors by pass marks that we fixed beforehand. Its measurements are mostly of small molecules, and its desorptions mostly of weakly bound ones, near 200 K. The 55 free-energy barriers to desorption from metals were 22% off, mostly too high, which passes, but is no better than guessing one value for all (rev-vdW-DF2 was 30% off, mostly too low, and misses). Without Au and Ag r²SCAN+rVV10's error is 32%, which would miss. The 31 on bare oxides and graphite were 18% off, which passes (rev-vdW-DF2 was 29% off, and misses). The 20 prefactors of desorption were 1.5 decades off, mostly too high, which only just passes, but is no better than guessing one value for all. The 16 free-energy barriers to a first reaction on metals were 26% off, mostly too low, which misses (rev-vdW-DF2 was 26% off, mostly too low, and misses). The 14 free-energy barriers to a layer's decomposition on metals were 51% off, mostly too high, which misses, and is no better than guessing one value for all (rev-vdW-DF2 was 50% off, and misses). The worst was four times too high, in a perfect layer that left its fragments no free site, and 3 more layers gave no value. The 10 chances that a precursor reacts at a collision were 4.2 decades off, too high in 8, which misses, and is no better than guessing one value for all (rev-vdW-DF2 was 4.0 decades off, too high in 8, and misses). About half of those references are our estimates from the dose that saturates a face, whereas the calculation is for its best site. The 12 chances that H₂ or CH₄ reacts at a collision with a metal were 1.6 decades off, too high in 12, which passes (rev-vdW-DF2 was 1.0 decades off, too high in 10, and passes). The 43 full layers' densities were 27% off, which misses. On metals the outcome was right for 42 of 43 molecules that react on heating, and 18 of 27 that leave whole, which misses. Another 5 of its slowest cases hadn't ended. No rate was checked for a precursor of Mo, Ru or Hf, on a native oxide, or for any precursor on a layer. Our H-terminated Si(100) is taken to keep all its H, but a dimer's loss of H₂ costs only 2.2 eV on average in r²SCAN+rVV10. So a hot face has some bare dimers, whose reactions are left out, and can outweigh those that are given. The SiO₂ slab isn't in its lowest form. The values here count from the slab as it was prepared, unless they say otherwise.", "definitions": "Energies are electronic ones, in eV, with no zero-point term. A binding energy, a top and a reaction energy count from the surface and the molecule apart, and are negative where they lie lower. A reaction's top is its highest saddle, or what stands in for one, and its products may lie higher still. Its barrier is that top above the whole molecule's bound state, as it's given. No barrier was searched between that state and the gas or a path's start, so the desorption barrier is taken as the binding's size. A reaction's values are those of the site where its path was followed, and its product may lie lower at another. A table of the fastest reaction's rates takes each method's own fastest at each temperature. A star marks what is bound to the surface, and ·H a molecule or ligand that has taken up a hydrogen.", "rates": {"about": "Rates are by transition-state theory, from each named method's energies on r²SCAN+rVV10's structures, with a value for each temperature. The spread is the range of the methods' logarithms. rev-vdW-DF2 and optB88-vdW are close kin, so their agreement shows little. Gases are ideal, with their translation, rigid rotation, symmetry number and spin. Calculated vibrations are r²SCAN+rVV10's harmonic ones, of the whole molecule and of the surface's light atoms that it engages. A small imaginary one counts as real, and any under 50 cm⁻¹ is raised to that. Estimated vibrations come from a rule of ours, which turns a gas's rigid motions into soft vibrations and is fitted to calculated ones, so their prefactors are only typical ones. On 919 calculated states, most of them outside that fit, it misses the free energy's thermal part by 12% on average (about 13-fold in a rate at 280 °C), and by far more with bulky ligands, so it's shifted to match a like calculated state where there is one. Where H₂ meets a precursor's fragment, the estimate for a top or an added product is instead the median of the like calculated ones, which misses those by 7% on average. Every site is taken to cover 0.2 nm², to match the calculated one, to ignore its neighbours and to trap each molecule that strikes it while it's empty. Desorption follows from that by detailed balance. “At once” marks a constant over kT/h, about 10¹³ s⁻¹, where this theory fails and no spread is given. A reaction's rate is how fast an unreacted site is converted for good, if that were its only reaction. A product can fall back until its by-product leaves, or until a further step uses it up, which is assumed to take a second. Only the time that a site spends unreacted is counted, unless a reaction's note says otherwise, so a rate can exceed that step's. The rate includes the wait for a molecule, so it can't exceed the collisions, and methods that all reach that limit may still differ on the barrier. Tunnelling, other conformers and a weakly bound molecule's free gliding are left out, so the spread isn't the whole error. These are single steps on an ideal face, and not rates of growth.", "celsius": [250, 400, 550], "pressures_Pa": {"co-reactant": 100}}, "surfaces": {"H-terminated Si": {"is": "Si(100)-(2×1), with one H on each dimer atom", "note": "This is the flat monohydride, whereas a wafer that was last cleaned in HF is rougher and richer in H.", "slab's_band_edges_from_the_vacuum_eV": {"r²SCAN+rVV10": {"highest_filled": -5.24, "lowest_empty": -3.56}, "HSE06-D3(BJ)": {"highest_filled": -5.49, "lowest_empty": -3.37}}}, "SiO₂": {"is": "amorphous SiO₂ with 4.1 OH per nm²", "note": "This is one patch of 1.5 nm² of one glass, whose sites differ from each other and from other patches'. It has strained small rings, and hollows about 5 Å deep.", "slab's_band_edges_from_the_vacuum_eV": {"r²SCAN+rVV10": {"highest_filled": -8.15, "lowest_empty": -1.93}, "HSE06-D3(BJ)": {"highest_filled": -9.09, "lowest_empty": -1.75}}}}, "precursor_on_the_clean_surfaces": {"H-terminated Si": {"cell": "1.18 nm², 80 atoms before the gas, 2×2 k-points and 570 eV", "doubts": ["Some of these results are doubtful; see the notes after them."], "whole_molecule": {"held_by": "no bond or hydrogen bond, going by distances", "shortest_distances_Å": {"its Mo to the face's H": 2.26}, "binding_energy_eV": {"r²SCAN+rVV10": -0.49, "rev-vdW-DF2": -0.4, "optB88-vdW": -0.55, "HSE06-D3(BJ)": -0.55, "spread": "0.15 eV (31%)"}, "vibrations": "calculated", "desorption": {"log10_rate_constant_per_second": {"r²SCAN+rVV10": [12.5, "at once", "at once"], "rev-vdW-DF2": ["at once", "at once", "at once"], "optB88-vdW": [11.9, 12.9, "at once"], "HSE06-D3(BJ)": [12.9, "at once"]}}}, "fastest_reaction_by_r²SCAN+rVV10_at_400_C": {"equation": "Si–H* + MoOF₄ → Si–F* + MoHOF₃", "sort": "a swap of its F for the hydrogen of the face's Si–H", "lengths_at_its_top_Å": {"Si–H, parting": 1.6, "Si–F, forming": 1.93, "Mo–H, forming": 1.94}, "reaction_energy_with_the_by_product_in_the_gas_eV": {"r²SCAN+rVV10": 0.21, "rev-vdW-DF2": 0.19, "optB88-vdW": 0.17, "HSE06-D3(BJ)": 0.08, "spread": "0.13 eV (62%)"}, "desorption_barrier_of_the_by_product_eV": {"r²SCAN+rVV10": 0.51, "rev-vdW-DF2": 0.39, "optB88-vdW": 0.5, "HSE06-D3(BJ)": 0.53, "spread": "0.14 eV (27%)"}, "vibrations": "calculated", "log10_prefactor_per_second_at_400_C": 12.6}, "other_reactions": [{"equation": "Si–H* + MoOF₄ → Si–(MoOF₄·H)*", "doubts": ["Some of these results are doubtful; see the notes after them."], "r²SCAN+rVV10": {"reaction_energy_eV": -0.11}, "notes_on_the_results": {"doubts": ["At 400 °C its product mostly falls back.", "Its reaction energy is that of a lower form of the product, to which no way was calculated."]}}, {"equation": "MoOF₄ → MoOF₃* + F*, opening one of the face's Si–Si bonds", "doubts": ["Some of these results are doubtful; see the notes after them."], "r²SCAN+rVV10": {"reaction_energy_eV": -0.41}, "notes_on_the_results": {"doubts": ["At 400 °C its product mostly falls back.", "Another proposed path, which might be lower, came to nothing in DFT.", "The total spin changes on its way, and that crossing wasn't calculated."]}}, {"equation": "MoOF₄ → MoOF₄*, with new covalent bonds, with further changes of bonds", "doubts": ["Some of these results are doubtful; see the notes after them."], "r²SCAN+rVV10": {"reaction_energy_eV": -1.05}, "notes_on_the_results": {"doubts": ["The total spin changes on its way, and that crossing wasn't calculated.", "Its saddle is that of one stage of the reaction, and wasn't joined to the reactants and the product, so a higher one may lie on the way.", "Bonds other than its own changed too, and the energies include that."]}}], "notes_on_the_results": {"doubts": ["In r²SCAN+rVV10 the bound molecule closes the slab's gap, so part of an electron has probably moved between them, and the binding may depend more than usual on the cell and the functional.", "D3's coefficients for Mo switch near these structures, by a step of about 0.08 eV for each such atom, so HSE06-D3(BJ)'s values are less sure."]}}, "SiO₂": {"cell": "1.45 nm², 101 atoms before the gas, 1×1 k-points and 570 eV", "whole_molecule": {"held_by": "1 bond between its Mo and the face's O and 1 hydrogen bond between its F and the face's H", "shortest_distances_Å": {"its Mo to the face's O": 2.35, "its F to the face's H": 1.87}, "its_most_stretched_bond": "Mo–F, by 3%", "bader_charge_of_the_bound_molecule_e": -0.07, "binding_energy_eV": {"r²SCAN+rVV10": -1.06, "rev-vdW-DF2": -0.86, "optB88-vdW": -0.98, "HSE06-D3(BJ)": -0.99, "ωB97M-V": -1.02, "spread": "0.20 eV (19%)"}, "vibrations": "calculated", "desorption": {"log10_prefactor_per_second_at_400_C": 17.1, "log10_rate_constant_per_second": {"r²SCAN+rVV10": [8.1, 10.2, 11.4], "rev-vdW-DF2": [10.1, 11.7, 12.7], "optB88-vdW": [8.9, 10.7, 11.9], "HSE06-D3(BJ)": [8.8, 10.7, 11.8], "ωB97M-V": [8.5, 10.4, 11.6], "spread": [2.0, 1.5, 1.3]}}}, "fastest_reaction_by_r²SCAN+rVV10_at_400_C": {"equation": "O–H* + MoOF₄ → O–MoOF₃* + HF", "sort": "exchange of its F with the face's O–H", "lengths_at_its_top_Å": {"O–H, parting": 1.03, "H–F, forming": 1.41, "Mo–O, forming": 2.06}, "reaction_energy_with_the_by_product_in_the_gas_eV": {"r²SCAN+rVV10": -0.51, "rev-vdW-DF2": -0.34, "optB88-vdW": -0.46, "HSE06-D3(BJ)": -0.55, "ωB97M-V": -0.55, "spread": "0.21 eV (41%)"}, "desorption_barrier_of_the_by_product_eV": {"r²SCAN+rVV10": 0.29, "rev-vdW-DF2": 0.25, "optB88-vdW": 0.25, "HSE06-D3(BJ)": 0.2, "ωB97M-V": 0.18, "spread": "0.11 eV (38%)"}, "vibrations": "calculated", "log10_prefactor_per_second_at_400_C": 12.5}, "other_reactions": [{"equation": "O–H* + MoOF₄ → O–MoF₄(OH)*", "r²SCAN+rVV10": {"reaction_energy_eV": -0.4}, "notes_on_the_results": {"doubts": ["At 400 °C its product mostly falls back."]}}, {"equation": "MoOF₄ → MoOF₃* + F*, opening one of the face's Si–O bonds", "r²SCAN+rVV10": {"reaction_energy_eV": -1.48}, "notes_on_the_results": {"doubts": ["At 400 °C its product mostly falls back."]}}]}}, "co_reactant_on_the_clean_surface": {"H-terminated Si": {"cell": "1.18 nm², 80 atoms before the gas, 2×2 k-points and 510 eV", "whole_molecule": {"held_by": "no bond or hydrogen bond, going by distances", "shortest_distances_Å": {"its H to the face's H": 2.64}, "binding_energy_eV": {"r²SCAN+rVV10": -0.04, "rev-vdW-DF2": -0.05, "optB88-vdW": -0.07, "HSE06-D3(BJ)": -0.08, "ωB97M-V": -0.08, "spread": "0.04 eV"}, "vibrations": "calculated", "desorption": {"log10_prefactor_per_second_at_400_C": 12.2, "log10_rate_constant_per_second": {"r²SCAN+rVV10": [12.9, 12.7, 12.6], "rev-vdW-DF2": [12.8, 12.6, 12.5], "optB88-vdW": [12.6, 12.5, 12.4], "HSE06-D3(BJ)": [12.5, 12.4, 12.4], "ωB97M-V": [12.5, 12.4, 12.4], "spread": [0.4, 0.3, 0.2]}}}, "fastest_reaction_by_r²SCAN+rVV10_at_400_C": {"equation": "H₂ → H* + H*, opening one of the face's Si–Si bonds", "sort": "scission of its H–H bond", "lengths_at_its_top_Å": {"H–H, parting": 0.88, "Si–Si, parting": 3.15, "H–Si, forming": 1.79}, "barrier_eV": {"r²SCAN+rVV10": 2.54, "rev-vdW-DF2": 2.47, "optB88-vdW": 2.51, "HSE06-D3(BJ)": 2.5, "ωB97M-V": 2.72, "spread": "0.25 eV (10%)"}, "top_eV": {"r²SCAN+rVV10": 2.5, "rev-vdW-DF2": 2.42, "optB88-vdW": 2.44, "HSE06-D3(BJ)": 2.42, "ωB97M-V": 2.64, "spread": "0.22 eV (9%)"}, "reaction_energy_eV": {"r²SCAN+rVV10": -0.21, "rev-vdW-DF2": -0.17, "optB88-vdW": -0.25, "HSE06-D3(BJ)": -0.23, "ωB97M-V": -0.33, "spread": "0.16 eV (76%)"}, "vibrations": "calculated", "log10_prefactor_per_second_at_400_C": 10.5}, "log10_rate_of_the_fastest_reaction_per_site_per_second": {"r²SCAN+rVV10": [-20.1, -14.7, -11.2], "rev-vdW-DF2": [-19.3, -14.0, -10.7], "optB88-vdW": [-19.5, -14.2, -10.9], "HSE06-D3(BJ)": [-19.3, -14.0, -10.7], "ωB97M-V": [-21.5, -15.7, -12.1], "spread": [2.2, 1.7, 1.4]}}}, "co_reactant_on_what_the_precursor_leaves_at_250_C": {"H-terminated Si": {"cell": "1.18 nm², 86 atoms before the gas, 2×2 k-points and 570 eV", "doubts": ["Some of these results are doubtful; see the notes after them."], "whole_molecule": {"held_by": "no bond or hydrogen bond, going by distances", "shortest_distances_Å": {"its H to the face's Mo": 2.31}, "binding_energy_eV": {"r²SCAN+rVV10": -0.12, "rev-vdW-DF2": -0.05, "optB88-vdW": -0.07, "HSE06-D3(BJ)": -0.06, "spread": "0.07 eV (58%)"}, "vibrations": "calculated", "desorption": {"log10_rate_constant_per_second": {"r²SCAN+rVV10": ["at once", "at once", "at once"], "rev-vdW-DF2": ["at once", "at once", "at once"], "optB88-vdW": ["at once", "at once", "at once"], "HSE06-D3(BJ)": ["at once", "at once", "at once"]}}}, "fastest_reaction_by_r²SCAN+rVV10_at_400_C": {"equation": "MoF₄(μ-O)* + H₂ → MoHF₃(μ-O)* + HF", "doubts": ["Some of these results are doubtful; see the notes after them."], "sort": "transfer of its hydrogen to the fragment's F", "lengths_at_its_top_Å": {"H–H, parting": 0.74, "H–F, forming": 4.02, "Mo–H, forming": 3.05}, "barrier_eV": {"r²SCAN+rVV10": 0.89, "rev-vdW-DF2": 0.79, "optB88-vdW": 0.84, "HSE06-D3(BJ)": 0.94, "spread": "0.15 eV (17%)"}, "top_eV": {"r²SCAN+rVV10": 0.77, "rev-vdW-DF2": 0.74, "optB88-vdW": 0.77, "HSE06-D3(BJ)": 0.88, "spread": "0.14 eV (18%)"}, "reaction_energy_with_the_by_product_in_the_gas_eV": {"r²SCAN+rVV10": 0.69, "rev-vdW-DF2": 0.66, "optB88-vdW": 0.74, "HSE06-D3(BJ)": 0.44, "spread": "0.30 eV (43%)"}, "desorption_barrier_of_the_by_product_eV": {"r²SCAN+rVV10": 0.38, "rev-vdW-DF2": 0.28, "optB88-vdW": 0.31, "HSE06-D3(BJ)": 0.23, "spread": "0.15 eV (39%)"}, "vibrations": "calculated", "log10_prefactor_per_second_at_400_C": 13.7, "notes_on_the_results": {"doubts": ["A stretch of its way has no located saddle, and a higher one may lie there.", "Its saddle is very loose, or another motion's."]}}, "log10_rate_of_the_fastest_reaction_per_site_per_second": {"r²SCAN+rVV10": [-2.0, -0.2, 0.9], "rev-vdW-DF2": [-1.7, 0.0, 0.8], "optB88-vdW": [-2.0, -0.4, 0.5], "HSE06-D3(BJ)": [-3.0, -1.0, 0.3], "spread": [1.3, 1.0, 0.6]}, "notes_on_the_results": {"doubts": ["D3's coefficients for Mo switch near these structures, by a step of about 0.09 eV for each such atom, so HSE06-D3(BJ)'s values are less sure."]}}, "SiO₂": {"cell": "1.45 nm², 105 atoms before the gas, 1×1 k-points and 570 eV", "whole_molecule": {"held_by": "no bond or hydrogen bond, going by distances", "shortest_distances_Å": {"its H to the face's Si": 3.41}, "bader_charge_of_the_bound_molecule_e": 0.0, "binding_energy_eV": {"r²SCAN+rVV10": -0.09, "rev-vdW-DF2": -0.11, "optB88-vdW": -0.15, "HSE06-D3(BJ)": -0.12, "ωB97M-V": -0.11, "spread": "0.06 eV"}, "vibrations": "calculated", "desorption": {"log10_rate_constant_per_second": {"r²SCAN+rVV10": [12.2, 12.2, 12.1], "rev-vdW-DF2": [12.1, 12.1], "optB88-vdW": [11.6, 11.7, 11.8], "HSE06-D3(BJ)": [11.9], "ωB97M-V": [12.1]}}}, "fastest_reaction_by_r²SCAN+rVV10_at_400_C": {"equation": "MoOF₃* + H₂ → MoHOF₂* + HF", "sort": "transfer of its hydrogen to the fragment's F", "lengths_at_its_top_Å": {"H–H, parting": 0.94, "H–F, forming": 1.21, "Mo–H, forming": 1.88}, "barrier_eV": {"r²SCAN+rVV10": 1.71, "rev-vdW-DF2": 1.74, "optB88-vdW": 1.83, "HSE06-D3(BJ)": 1.79, "ωB97M-V": 1.84, "spread": "0.13 eV (8%)"}, "top_eV": {"r²SCAN+rVV10": 1.61, "rev-vdW-DF2": 1.63, "optB88-vdW": 1.68, "HSE06-D3(BJ)": 1.67, "ωB97M-V": 1.73, "spread": "0.12 eV (7%)"}, "reaction_energy_with_the_by_product_in_the_gas_eV": {"r²SCAN+rVV10": 1.4, "rev-vdW-DF2": 1.32, "optB88-vdW": 1.38, "HSE06-D3(BJ)": 1.09, "ωB97M-V": 1.11, "spread": "0.31 eV (22%)"}, "desorption_barrier_of_the_by_product_eV": {"r²SCAN+rVV10": 0.21, "rev-vdW-DF2": 0.08, "optB88-vdW": 0.09, "HSE06-D3(BJ)": 0.02, "ωB97M-V": 0.12, "spread": "0.19 eV (90%)"}, "vibrations": "calculated"}, "log10_rate_of_the_fastest_reaction_per_site_per_second": {"r²SCAN+rVV10": [-12.6, -9.1], "rev-vdW-DF2": [-12.8, -9.2, -6.9], "optB88-vdW": [-13.3, -9.6, -7.2], "HSE06-D3(BJ)": [-13.2, -7.2], "ωB97M-V": [-13.8, -9.9, -7.5]}, "other_reactions": [{"equation": "MoOF₃* + H₂ → MoHF₃(OH)*", "r²SCAN+rVV10": {"top_eV": 2.19, "reaction_energy_eV": 1.19}, "notes_on_the_results": {"doubts": ["At 400 °C its product mostly falls back."]}}]}}, "run_times": {"about": "Measured hours of all the calculations that this pair draws on, most of which other records share. A card is a GPU.", "programs": ["dft", "dft", "PET-MAD-S 1.6.0", "simple-dftd3 1.7"], "r²SCAN+rVV10": {"core_hours": 873.5}, "rev-vdW-DF2": {"core_hours": 29.75}, "optB88-vdW": {"core_hours": 30.19}, "HSE06-D3(BJ)": {"core_hours": 113.45, "card_hours": 0.09}, "ωB97M-V": {"core_hours": 12.89, "card_hours": 0.18}, "searches, and other runs": {"core_hours": 234.06, "card_hours": 0.24}}}